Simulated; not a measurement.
{"material": "amorphous Ta₀.₆B₀.₄O₂.₁ on GaN", "family": "amorphous insulators on GaN and silicon carbide", "design": {"channel": "GaN", "host": "Ta", "guest": "B", "share": 0.4, "nitrogen": 0}, "what": "one cell of amorphous Ta₀.₆B₀.₄O₂.₁", "formula": "Ta20B14O71", "method": "Quenched from the melt with the learned potential PET-MAD, which also gave the vibrations, and relaxed with its cell in r²SCAN (our DFT code). The gap with vibrations is from one snapshot, so its difference from the gap at rest is noisy. A gap is at Γ. It passes over one filled level for every 20 anions, and up to as many empty ones that are spread over fewer than ten atoms. The optical permittivity is from r²SCAN in VASP.", "check_against_measurements": {"summary": "Barriers for holes were compared with 18 photoemission values from three groups, mostly of simple oxides on GaN. A change of insulator within one group's values was 0.63 eV off, against 1.03 eV for predicting no change, but among the metal oxides alone it was hardly better than predicting no change. Barriers for electrons failed the same check (1.6 eV off, no better than no change), and oxynitrides, the interface's own dipole and the other properties are unchecked.", "properties": {"barrier for holes": {"bar": "missed, with an error in a change of 0.63 eV, where 0.5 was allowed and predicting no change gives 1.03", "least_change_taken_as_resolved": "0.65 eV"}}, "failed": {"barrier for electrons": "an error in a change of 1.63 eV, against a bar of 0.50 and 1.60 for predicting no change"}}, "known_limit": "Against 12 measured cases on GaN and SiC, ten of this method's conduction edges were within about 0.8 eV, as often high as low. MgO's was about 3 eV too low, and that of an oxide of Al and Ti 1.5 eV too high. So a change in the barrier for electrons between insulators was no better than predicting none.", "caveats": ["By our own rule, a cell is partly crystallised if its cations' strongest Bragg peak is over half a perfect crystal's. Glassy ones have 0.15 to 0.4 of it, and some lie between.", "The hybrid's gaps of these glasses can miss those of real films by about 2 eV either way. Silica's is 9.9 eV against a measured 8.9 (Afanas'ev and Stesmans, 2000), and MgO's barriers on GaN are 2.3 eV for holes and 0.1 for electrons, against a measured 1.2 and 2.8 (Supardan and colleagues, 2019)."], "quench_ps": 13.8, "partly_crystallised": false, "density_g_cm3": 4.907, "optical_permittivity_zz": 3.113, "gap_ev": {"r2scan": 4.076, "hse06": 5.18, "dielectric_dependent_pbe0": 6.634, "dielectric_dependent_pbe0_with_vibrations": 6.397}, "cations": {"B": {"anions_around": 3.0, "median_bond_angstrom": 1.367}, "Ta": {"anions_around": 5.4, "median_bond_angstrom": 1.934}}, "largest_force_left_ev_angstrom": 0.061, "structure_from_learned_potential": {"lattice_angstrom": [[11.883, 0.0, 0.0], [0.0, 11.883, 0.0], [0.0, 0.0, 11.883]], "sites_fractional": [["O", 0.6152, 0.8554, 0.5369], ["O", 0.7375, 0.1154, 0.2461], ["O", 0.403, 0.7028, 0.271], ["O", 0.1736, 0.5612, 0.2295], ["O", 0.8005, 0.9376, 0.4035], ["O", 0.1968, 0.8761, 0.8173], ["O", 0.4723, 0.8648, 0.1124], ["O", 0.6034, 0.308, 0.3067], ["Ta", 0.0408, 0.7223, 0.3746], ["O", 0.1908, 0.7891, 0.6442], ["Ta", 0.2339, 0.6785, 0.532], ["O", 0.8068, 0.2995, 0.1321], ["O", 0.3177, 0.5862, 0.6411], ["Ta", 0.0728, 0.4385, 0.2198], ["Ta", 0.5173, 0.3815, 0.4347], ["O", 0.0729, 0.6496, 0.5177], ["B", 0.0369, 0.8692, 0.0009], ["O", 0.5454, 0.2367, 0.5098], ["O", 0.6527, 0.5014, 0.8325], ["O", 0.9807, 0.5392, 0.3326], ["B", 0.2181, 0.8768, 0.9303], ["B", 0.4247, 0.1507, 0.8091], ["Ta", 0.8078, 0.4897, 0.7854], ["O", 0.6489, 0.4529, 0.0927], ["O", 0.4967, 0.9025, 0.328], ["O", 0.1415, 0.8231, 0.0021], ["Ta", 0.9157, 0.0411, 0.8738], ["O", 0.6108, 0.0222, 0.0664], ["O", 0.8487, 0.7242, 0.3394], ["O", 0.8121, 0.6234, 0.1209], ["B", 0.5419, 0.5216, 0.812], ["O", 0.4122, 0.0236, 0.5355], ["O", 0.1751, 0.35, 0.1233], ["O", 0.9381, 0.8148, 0.0273], ["Ta", 0.7508, 0.273, 0.2793], ["O", 0.4319, 0.4382, 0.5605], ["B", 0.2541, 0.3189, 0.1975], ["O", 0.1938, 0.7534, 0.3812], ["O", 0.3635, 0.5093, 0.1318], ["B", 0.1356, 0.8247, 0.7352], ["O", 0.4696, 0.3206, 0.0444], ["O", 0.0088, 0.3103, 0.2986], ["O", 0.3126, 0.9271, 0.9681], ["Ta", 0.9951, 0.2381, 0.7362], ["Ta", 0.3256, 0.569, 0.2847], ["B", 0.9154, 0.9501, 0.3467], ["B", 0.7438, 0.4886, 0.5236], ["O", 0.547, 0.8651, 0.8985], ["O", 0.2738, 0.5542, 0.4333], ["O", 0.8275, 0.0405, 0.0139], ["Ta", 0.4597, 0.9863, 0.0033], ["O", 0.6975, 0.7641, 0.7902], ["Ta", 0.8747, 0.7596, 0.1681], ["Ta", 0.7439, 0.7989, 0.4402], ["O", 0.4466, 0.468, 0.3249], ["O", 0.3472, 0.2581, 0.1876], ["O", 0.9169, 0.3818, 0.7414], ["O", 0.8906, 0.9291, 0.2264], ["O", 0.4161, 0.1233, 0.0688], ["O", 0.0327, 0.979, 0.9611], ["O", 0.0161, 0.0767, 0.7504], ["O", 0.3763, 0.7708, 0.5079], ["Ta", 0.5417, 0.7638, 0.2085], ["B", 0.6213, 0.8161, 0.8441], ["O", 0.4703, 0.5213, 0.9042], ["O", 0.9757, 0.4669, 0.1066], ["O", 0.8087, 0.4463, 0.2808], ["O", 0.8878, 0.1982, 0.8568], ["O", 0.9608, 0.0633, 0.367], ["O", 0.7474, 0.489, 0.6363], ["B", 0.2449, 0.2757, 0.3959], ["Ta", 0.4123, 0.1774, 0.5687], ["O", 0.6307, 0.7326, 0.3492], ["O", 0.4766, 0.0682, 0.8637], ["O", 0.1577, 0.2116, 0.4287], ["O", 0.8316, 0.4476, 0.9394], ["O", 0.5475, 0.6396, 0.1138], ["O", 0.8391, 0.519, 0.4671], ["Ta", 0.497, 0.4848, 0.0555], ["O", 0.8331, 0.254, 0.4127], ["O", 0.8757, 0.6321, 0.7882], ["Ta", 0.8084, 0.4584, 0.0935], ["O", 0.2717, 0.2154, 0.6434], ["Ta", 0.8622, 0.7821, 0.7328], ["O", 0.8236, 0.7646, 0.5836], ["O", 0.0213, 0.726, 0.2118], ["O", 0.6463, 0.4647, 0.468], ["O", 0.3522, 0.2652, 0.4355], ["O", 0.9933, 0.8707, 0.3987], ["Ta", 0.9916, 0.205, 0.4184], ["B", 0.8733, 0.5032, 0.3586], ["Ta", 0.7455, 0.9993, 0.139], ["B", 0.4124, 0.5228, 0.6377], ["O", 0.2285, 0.3556, 0.3094], ["B", 0.246, 0.2279, 0.7547], ["O", 0.834, 0.9313, 0.7927], ["O", 0.7084, 0.8369, 0.1604], ["O", 0.9834, 0.2265, 0.5785], ["O", 0.5021, 0.5439, 0.7085], ["O", 0.3191, 0.1933, 0.8367], ["B", 0.4133, 0.2349, 0.095], ["O", 0.4766, 0.1898, 0.713], ["Ta", 0.4737, 0.8856, 0.4762], ["O", 0.1422, 0.2728, 0.783], ["O", 0.018, 0.809, 0.741]]}, "structure_after_r2scan": {"lattice_angstrom": [[11.89, -0.536, -0.149], [-0.536, 11.597, -0.405], [-0.149, -0.405, 12.081]], "sites_fractional": [["O", 0.6282, 0.8884, 0.514], ["O", 0.7195, 0.1077, 0.2542], ["O", 0.4048, 0.6909, 0.2603], ["O", 0.1813, 0.5576, 0.2137], ["O", 0.8215, 0.9466, 0.4117], ["O", 0.1973, 0.8523, 0.8141], ["O", 0.484, 0.8276, 0.0899], ["O", 0.6084, 0.308, 0.3531], ["Ta", 0.0488, 0.7421, 0.3627], ["O", 0.1892, 0.822, 0.6256], ["Ta", 0.24, 0.7065, 0.5176], ["O", 0.7984, 0.2868, 0.1429], ["O", 0.3161, 0.6281, 0.6342], ["Ta", 0.0622, 0.4438, 0.2068], ["Ta", 0.5316, 0.4198, 0.4548], ["O", 0.0777, 0.6674, 0.4971], ["B", 0.026, 0.8613, 0.9899], ["O", 0.5522, 0.3027, 0.571], ["O", 0.6249, 0.4904, 0.7796], ["O", 0.9842, 0.5624, 0.3134], ["B", 0.209, 0.8457, 0.9255], ["B", 0.4049, 0.1215, 0.8082], ["Ta", 0.7839, 0.4824, 0.7885], ["O", 0.6372, 0.4195, 0.134], ["O", 0.5144, 0.9013, 0.2999], ["O", 0.1188, 0.8027, 0.9864], ["Ta", 0.924, 0.0554, 0.898], ["O", 0.6201, 0.0046, 0.0529], ["O", 0.8528, 0.7347, 0.3349], ["O", 0.8059, 0.6135, 0.1251], ["B", 0.5165, 0.4951, 0.8144], ["O", 0.4418, 0.0607, 0.4849], ["O", 0.147, 0.3259, 0.1357], ["O", 0.9241, 0.819, 0.0272], ["Ta", 0.7449, 0.2745, 0.2927], ["O", 0.4554, 0.5086, 0.5633], ["B", 0.2364, 0.2952, 0.1927], ["O", 0.2038, 0.7763, 0.3723], ["O", 0.3597, 0.4674, 0.1356], ["B", 0.1327, 0.823, 0.7207], ["O", 0.4576, 0.2742, 0.071], ["O", 0.0237, 0.3453, 0.323], ["O", 0.3099, 0.8815, 0.9739], ["Ta", 0.9897, 0.2498, 0.7485], ["Ta", 0.3317, 0.5495, 0.2828], ["B", 0.9266, 0.9658, 0.3483], ["B", 0.7755, 0.5034, 0.5247], ["O", 0.5346, 0.8545, 0.8725], ["O", 0.2719, 0.5675, 0.4244], ["O", 0.8364, 0.0556, 0.0245], ["Ta", 0.4589, 0.9563, 0.0024], ["O", 0.6781, 0.7562, 0.7605], ["Ta", 0.8736, 0.7632, 0.1685], ["Ta", 0.75, 0.805, 0.4399], ["O", 0.4675, 0.4828, 0.3337], ["O", 0.2946, 0.2042, 0.1648], ["O", 0.893, 0.3676, 0.7754], ["O", 0.8911, 0.9395, 0.2286], ["O", 0.4192, 0.0735, 0.1056], ["O", 0.0389, 0.9718, 0.948], ["O", 0.9196, 0.0992, 0.7372], ["O", 0.3857, 0.802, 0.4948], ["Ta", 0.5485, 0.7481, 0.1997], ["B", 0.6066, 0.8067, 0.817], ["O", 0.4896, 0.4538, 0.9154], ["O", 0.9601, 0.4557, 0.0932], ["O", 0.8097, 0.4487, 0.2847], ["O", 0.9856, 0.2087, 0.909], ["O", 0.9737, 0.0864, 0.368], ["O", 0.7872, 0.4774, 0.631], ["B", 0.2685, 0.2934, 0.3962], ["Ta", 0.4288, 0.1982, 0.575], ["O", 0.6339, 0.7306, 0.3419], ["O", 0.448, 0.061, 0.886], ["O", 0.1739, 0.2376, 0.4326], ["O", 0.7714, 0.4412, 0.9421], ["O", 0.5483, 0.6078, 0.1147], ["O", 0.8705, 0.5264, 0.4665], ["Ta", 0.4951, 0.4412, 0.0695], ["O", 0.8425, 0.2622, 0.4107], ["O", 0.8524, 0.6341, 0.8081], ["Ta", 0.7929, 0.4447, 0.0968], ["O", 0.2971, 0.2488, 0.6453], ["Ta", 0.8561, 0.7762, 0.7328], ["O", 0.8126, 0.7618, 0.5805], ["O", 0.0226, 0.7409, 0.2013], ["O", 0.6708, 0.5116, 0.4785], ["O", 0.374, 0.2925, 0.4455], ["O", 0.011, 0.8944, 0.3883], ["Ta", 0.0066, 0.2323, 0.4307], ["B", 0.8853, 0.515, 0.3552], ["Ta", 0.7464, 0.9982, 0.1403], ["B", 0.4014, 0.5605, 0.6496], ["O", 0.2617, 0.3548, 0.2995], ["B", 0.2508, 0.2298, 0.7456], ["O", 0.8441, 0.9123, 0.8169], ["O", 0.7088, 0.8306, 0.1543], ["O", 0.9965, 0.2545, 0.5866], ["O", 0.434, 0.5412, 0.7574], ["O", 0.3036, 0.1702, 0.8228], ["B", 0.3925, 0.1857, 0.1123], ["O", 0.4619, 0.1361, 0.7114], ["Ta", 0.4907, 0.9117, 0.447], ["O", 0.1488, 0.2702, 0.7668], ["O", 0.015, 0.7979, 0.7237]]}, "run_times": ["r²SCAN and HSE06 on the channel's crystal in our DFT code (4 atoms): 11 s on 16 vCPUs (Intel Xeon).", "melt, quench and vibrations of the glass with PET-MAD, 6 runs (105 atoms): 1,685 to 2,879 s each on 4 vCPUs (AMD EPYC).", "r²SCAN relaxation of the glass in our DFT code, 6 runs (105 atoms): 260 to 585 s each on 16 vCPUs (AMD EPYC, Intel Xeon).", "levels of the glass in our DFT code, once with HSE06 and twice with dielectric-dependent PBE0, 6 runs (105 atoms): 234 to 442 s each on 16 vCPUs (AMD EPYC).", "melt and quench of the insulator on the channel with PET-MAD, 10 runs (289 atoms): 1,073 to 2,829 s each on 16 vCPUs (AMD EPYC).", "r²SCAN relaxation of the stack in our DFT code, 10 runs (379 atoms): 399 to 1,806 s each on 16 vCPUs (AMD EPYC, Intel Xeon)."]}